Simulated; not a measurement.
{"formula": "RbTbS2", "space_group": "R-3m", "property": "quasiparticle band gap", "method": {"name": "G₀W₀ from r²SCAN, without phonons or spin–orbit coupling", "program": "our DFT code", "known_error": "In our tests on six semiconductors with 4f electrons in the core, G₀W₀ from r²SCAN missed the measured optical gap by up to 0.5 eV, either way."}, "notes": ["The 4f electrons of Tb are held in the core, so this is the gap between the other bands, and any 4f level inside it is missed. There is no harder PAW file with that core, so every run has the usual one for Tb.", "Excitons absorb light below this gap: by some tens of meV in a covalent semiconductor, by up to several tenths of an eV in an oxide, and by 1 to 4 eV where molecular ions or separate groups, such as NO₂⁻ or VO₄³⁻, hold them.", "Our DFT code gives the quasiparticle levels, and our own scripts extrapolate them in plane waves and k-points and interpolate them onto a denser mesh of k-points.", "Coordinates of k are in the reciprocal axes of the conventional cell.", "The remaining notes are on the crystal's structure and ground state.", "Tb is calculated as trivalent, with its 4f electrons held in the core, so their moment and levels are left out. Its PAW file is pslibrary's, regenerated with an added f projector that was set by agreement with VASP."], "structure": {"cell": {"a": 4.058, "c": 22.838}, "sites": [["Rb", "3a", 0, 0, 0], ["Tb", "3b", 0, 0, 0.5], ["S", "6c", 0, 0, 0.2315]], "relaxed_in": "r²SCAN+rVV10", "starting_structure": "a measured one from the Crystallography Open Database"}, "values": {"band_gap_eV": 4.0, "gap_type": "indirect", "valence_top_at": "Γ", "conduction_bottom_at": "zone-boundary point k = (0, 0.5, 1)", "least_direct_gap_eV": 4.72, "least_direct_gap_at": "zone-boundary point k = (0, 0.5, 1)", "numerical_error_eV": 0.07, "quasiparticle_weight_at_valence_top": 0.78, "quasiparticle_weight_at_conduction_bottom": 0.81, "gap_between_the_same_states_in_r²SCAN_eV": 2.62, "gap_between_the_same_states_with_bare_exchange_eV": 9.3}, "ground_state": {"method": "r²SCAN+rVV10", "program": "our DFT code", "energy_above_hull_meV_per_atom": 0, "band_gap_eV": 2.58, "magnetic_order_without_4f_moments": "none"}, "notes_on_the_results": {"notes": ["G₀W₀ starts from r²SCAN without rVV10, whose gap on this structure is 2.62 eV.", "On 49 k-points, with the screening and the empty bands cut off at 100 eV, G₀W₀'s gap is an unconverged 3.78 eV. Extrapolating the mesh, from 32 and 49 points, changes that by +0.04 eV. Extrapolating the basis, by runs with harder PAW files and cutoffs of up to 400 eV on a coarser mesh, and by a remainder that is fitted to higher cutoffs in small cells, changes it by +0.18 eV. The numerical error is about ±0.07 eV, mostly from the basis."]}, "run_times": {"this_property": ["Our DFT code, G₀W₀@r²SCAN quasiparticle energies with their ground state, 6 runs (4 atoms): from 5 s (4 k-points, 263 bands, 100 eV screening cutoff) to 45 s (4 k-points, 1,988 bands, 400 eV screening cutoff) on 4 vCPUs (Intel Xeon), summing to 93 s.", "Our DFT code, r²SCAN+rVV10 single point with band energies (4 atoms, 100 k-points, bands at 11 k-points): 5 s on 4 vCPUs (Intel Xeon).", "Together these used 6.5 vCPU-minutes."]}}